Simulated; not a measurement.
{"formula": "BaAuGa11", "space_group": "C2/m", "property": "Bader charges", "method": {"name": "r²SCAN, with Bader's analysis of the density", "program": "our DFT code", "known_error": "In our tests on over 100 crystals, our DFT code's and VASP's mean charges of an element differed by 0.01 e in the median, and by about 0.3 e at most, in perchlorates, where our DFT code's match a calculation with all the electrons."}, "notes": ["Sites are numbered by element in the order of the structure's list, and are given only where an element's atoms differ by 0.05 e or more.", "A Bader charge is not an oxidation state: in a salt it's usually smaller, and in an alloy it also counts how the atoms share the space.", "Our own script averages the atoms' charges, and gives any maximum of the density on a bond between two like atoms of a non-metal or metalloid to those atoms.", "Electrons between the atoms, as in an electride, count as an atom's unless the density has a maximum there.", "The values leave out spin–orbit coupling."], "values": {"mean_charges_e": {"Ba": 1.22, "Au": -0.92, "Ga": -0.03}, "charges_of_unlike_sites_e": {"Ga1": 0.09, "Ga2": -0.08, "Ga3": -0.09, "Ga4": 0.04}, "mean_basin_volumes_Å3": {"Ba": 26.3, "Au": 22.9, "Ga": 18.9}}, "structure": {"cell": {"a": 5.292, "b": 12.627, "c": 8.167, "beta": 109.32}, "sites": [["Ba", "2a", 0, 0, 0], ["Au", "2d", 0, 0.5, 0.5], ["Ga", "2c", 0, 0, 0.5], ["Ga", "4e", 0.25, 0.25, 0], ["Ga", "8j", 0.1245, 0.3858, 0.2407], ["Ga", "8j", 0.1799, 0.1789, 0.3655]], "relaxed_in": "r²SCAN", "starting_structure": "a calculated one from the Alexandria database"}, "ground_state": {"method": "r²SCAN", "program": "our DFT code", "energy_above_hull_meV_per_atom": 158, "magnetic_order": "none"}, "run_times": {"this_property": ["Our DFT code, r²SCAN single point with Bader charges (13 atoms, 360 k-points): 18 s on 16 vCPUs (AMD EPYC)."]}}